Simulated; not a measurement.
{"formula": "CsVO2(SeO3)", "space_group": "P2_1", "property": "infrared spectrum", "method": {"name": "r²SCAN, from the harmonic vibrations at Γ and the Born charges", "program": "dft", "known_error": "In our tests of r²SCAN on 200 measured infrared and Raman lines of 41 crystals, half of the frequencies were within 1.6% and nine in ten within 7%, soft ones worst, but no intensity was compared with a measurement."}, "notes": ["By symmetry, the optical modes are 47A + 46B, seen in both Raman and infrared spectra.", "Only a few kinds of bond are examined in naming a mode's motion, so it may also stretch others.", "The lines are at their harmonic, transverse frequencies. Stability away from Γ wasn't calculated. Intensities are areas, averaged over directions and for a mole of the formula as it's written. A relative one has the largest as 100. Brackets give the direction of the field that is absorbed. Only the main shares of the kinetic energy are given.", "The remaining notes are on the crystal's structure and ground state.", "In a chromate or an alkali metal's vanadate, the gap in r²SCAN can be too wide, as four were by 15 to 23% in our tests."], "caution": "Some of these results are doubtful; see the notes after them.", "structure": {"cell": {"a": 7.916, "b": 7.909, "c": 9.495, "beta": 92.67}, "sites": [["Cs", "2a", 0.0924, 0, 0.1338], ["Cs", "2a", 0.3779, 0.2345, 0.6089], ["V", "2a", 0.0802, 0.5425, 0.2691], ["V", "2a", 0.4291, 0.6758, 0.7643], ["Se", "2a", 0.1191, 0.7435, 0.5533], ["Se", "2a", 0.3823, 0.4643, 0.0715], ["O", "2a", 0.0043, 0.1035, 0.5428], ["O", "2a", 0.0282, 0.3092, 0.334], ["O", "2a", 0.0668, 0.1341, 0.8275], ["O", "2a", 0.1872, 0.4048, 0.1267], ["O", "2a", 0.2233, 0.5982, 0.6616], ["O", "2a", 0.2422, 0.6715, 0.2896], ["O", "2a", 0.3301, 0.5034, 0.9002], ["O", "2a", 0.4189, 0.8626, 0.6876], ["O", "2a", 0.4224, 0.0715, 0.3083], ["O", "2a", 0.4727, 0.2658, 0.0587]], "relaxed_in": "r²SCAN", "starting_structure": "a calculated one from the Materials Project"}, "values": {"infrared_active_lines": 93, "strongest_line_cm-1": 672, "its_intensity_km_per_mol": 532, "total_intensity_km_per_mol": 4997, "highest_polar_longitudinal_frequency_cm-1": 995, "lines": [{"frequency_cm-1": 38, "symmetry": "A (∥ b)", "relative_intensity": 0, "raman_active": true, "kinetic_energy": "Cs 79%"}, {"frequency_cm-1": 42, "symmetry": "A (∥ b)", "relative_intensity": 0, "raman_active": true, "kinetic_energy": "Cs 78%"}, {"frequency_cm-1": 44, "symmetry": "B (⊥ b)", "relative_intensity": 0, "raman_active": true, "kinetic_energy": "Cs 88%"}, {"frequency_cm-1": 47, "symmetry": "A (∥ b)", "relative_intensity": 0, "raman_active": true, "kinetic_energy": "Cs 70%, O 16%"}, {"frequency_cm-1": 49, "symmetry": "B (⊥ b)", "relative_intensity": 0, "raman_active": true, "kinetic_energy": "Cs 57%, O 25%"}, {"frequency_cm-1": 53, "symmetry": "A (∥ b)", "relative_intensity": 0, "raman_active": true, "kinetic_energy": "Cs 75%"}, {"frequency_cm-1": 55, "symmetry": "A (∥ b)", "relative_intensity": 0, "raman_active": true, "kinetic_energy": "Cs 67%, O 17%"}, {"frequency_cm-1": 55, "symmetry": "B (⊥ b)", "relative_intensity": 0, "raman_active": true, "kinetic_energy": "Cs 83%"}, {"frequency_cm-1": 60, "symmetry": "B (⊥ b)", "relative_intensity": 0, "raman_active": true, "kinetic_energy": "Cs 69%, O 17%"}, {"frequency_cm-1": 62, "symmetry": "B (⊥ b)", "relative_intensity": 0, "raman_active": true, "kinetic_energy": "Cs 77%"}, {"frequency_cm-1": 66, "symmetry": "B (⊥ b)", "relative_intensity": 2, "raman_active": true, "kinetic_energy": "Cs 61%, O 17%, Se 16%"}, {"frequency_cm-1": 67, "symmetry": "A (∥ b)", "relative_intensity": 0, "raman_active": true, "kinetic_energy": "Cs 51%, O 24%, Se 18%"}, {"frequency_cm-1": 69, "symmetry": "A (∥ b)", "relative_intensity": 0, "raman_active": true, "kinetic_energy": "Cs 36%, O 31%, Se 20%"}, {"frequency_cm-1": 73, "symmetry": "B (⊥ b)", "relative_intensity": 0, "raman_active": true, "kinetic_energy": "O 55%, Se 23%, Cs 20%"}, {"frequency_cm-1": 74, "symmetry": "A (∥ b)", "relative_intensity": 0, "raman_active": true, "kinetic_energy": "Cs 39%, O 34%, Se 17%"}, {"frequency_cm-1": 79, "symmetry": "A (∥ b)", "relative_intensity": 2, "raman_active": true, "kinetic_energy": "O 45%, Se 23%, Cs 17%"}, {"frequency_cm-1": 88, "symmetry": "B (⊥ b)", "relative_intensity": 4, "raman_active": true, "kinetic_energy": "O 52%, Cs 25%"}, {"frequency_cm-1": 90, "symmetry": "A (∥ b)", "relative_intensity": 2, "raman_active": true, "kinetic_energy": "O 49%, Cs 20%, Se 16%"}, {"frequency_cm-1": 92, "symmetry": "B (⊥ b)", "relative_intensity": 4, "raman_active": true, "kinetic_energy": "O 49%, Cs 27%, Se 16%"}, {"frequency_cm-1": 95, "symmetry": "A (∥ b)", "relative_intensity": 0, "raman_active": true, "kinetic_energy": "O 48%, Se 26%, V 15%"}, {"frequency_cm-1": 100, "symmetry": "A (∥ b)", "relative_intensity": 2, "raman_active": true, "kinetic_energy": "O 72%"}, {"frequency_cm-1": 106, "symmetry": "B (⊥ b)", "relative_intensity": 0, "raman_active": true, "kinetic_energy": "O 70%, V 21%"}, {"frequency_cm-1": 115, "symmetry": "A (∥ b)", "relative_intensity": 0, "raman_active": true, "kinetic_energy": "O 59%, V 22%"}, {"frequency_cm-1": 121, "symmetry": "B (⊥ b)", "relative_intensity": 0, "raman_active": true, "kinetic_energy": "O 55%, Se 23%, V 17%"}, {"frequency_cm-1": 125, "symmetry": "A (∥ b)", "relative_intensity": 0, "raman_active": true, "kinetic_energy": "O 66%, Se 27%"}, {"frequency_cm-1": 132, "symmetry": "B (⊥ b)", "relative_intensity": 0, "raman_active": true, "kinetic_energy": "O 54%, V 23%, Se 21%"}, {"frequency_cm-1": 134, "symmetry": "B (⊥ b)", "relative_intensity": 1, "raman_active": true, "kinetic_energy": "O 65%, Se 17%, V 16%"}, {"frequency_cm-1": 137, "symmetry": "B (⊥ b)", "relative_intensity": 4, "raman_active": true, "kinetic_energy": "O 58%, Se 34%"}, {"frequency_cm-1": 157, "symmetry": "A (∥ b)", "relative_intensity": 1, "raman_active": true, "kinetic_energy": "O 63%, Se 29%"}, {"frequency_cm-1": 159, "symmetry": "B (⊥ b)", "relative_intensity": 3, "raman_active": true, "kinetic_energy": "O 52%, Se 45%"}, {"frequency_cm-1": 171, "symmetry": "B (⊥ b)", "relative_intensity": 2, "raman_active": true, "kinetic_energy": "O 60%, Se 23%, V 16%"}, {"frequency_cm-1": 174, "symmetry": "A (∥ b)", "relative_intensity": 1, "raman_active": true, "kinetic_energy": "O 49%, Se 35%, V 15%"}, {"frequency_cm-1": 179, "symmetry": "A (∥ b)", "relative_intensity": 3, "raman_active": true, "kinetic_energy": "O 52%, Se 28%, V 20%"}, {"frequency_cm-1": 192, "symmetry": "B (⊥ b)", "relative_intensity": 1, "raman_active": true, "kinetic_energy": "O 56%, Se 25%, V 20%"}, {"frequency_cm-1": 203, "symmetry": "A (∥ b)", "relative_intensity": 7, "raman_active": true, "kinetic_energy": "O 70%, V 20%"}, {"frequency_cm-1": 203, "symmetry": "B (⊥ b)", "relative_intensity": 1, "raman_active": true, "kinetic_energy": "O 63%, Se 26%"}, {"frequency_cm-1": 218, "symmetry": "A (∥ b)", "relative_intensity": 2, "raman_active": true, "kinetic_energy": "O 61%, Se 29%"}, {"frequency_cm-1": 220, "symmetry": "A (∥ b)", "relative_intensity": 0, "raman_active": true, "kinetic_energy": "O 61%, V 24%"}, {"frequency_cm-1": 229, "symmetry": "B (⊥ b)", "relative_intensity": 8, "raman_active": true, "kinetic_energy": "O 48%, Se 31%, V 21%"}, {"frequency_cm-1": 230, "symmetry": "A (∥ b)", "relative_intensity": 0, "raman_active": true, "kinetic_energy": "O 77%, Se 15%"}, {"frequency_cm-1": 235, "symmetry": "A (∥ b)", "relative_intensity": 0, "raman_active": true, "kinetic_energy": "O 61%, Se 26%"}, {"frequency_cm-1": 245, "symmetry": "B (⊥ b)", "relative_intensity": 3, "raman_active": true, "kinetic_energy": "O 72%"}, {"frequency_cm-1": 249, "symmetry": "B (⊥ b)", "relative_intensity": 8, "raman_active": true, "kinetic_energy": "O 57%, V 24%, Se 19%"}, {"frequency_cm-1": 256, "symmetry": "B (⊥ b)", "relative_intensity": 0, "raman_active": true, "kinetic_energy": "O 83%"}, {"frequency_cm-1": 277, "symmetry": "A (∥ b)", "relative_intensity": 4, "raman_active": true, "kinetic_energy": "O 77%"}, {"frequency_cm-1": 280, "symmetry": "A (∥ b)", "relative_intensity": 0, "raman_active": true, "kinetic_energy": "O 74%, V 21%"}, {"frequency_cm-1": 296, "symmetry": "B (⊥ b)", "relative_intensity": 8, "raman_active": true, "kinetic_energy": "O 88%"}, {"frequency_cm-1": 300, "symmetry": "A (∥ b)", "relative_intensity": 0, "raman_active": true, "kinetic_energy": "O 80%"}, {"frequency_cm-1": 303, "symmetry": "B (⊥ b)", "relative_intensity": 5, "raman_active": true, "kinetic_energy": "O 77%"}, {"frequency_cm-1": 316, "symmetry": "A (∥ b)", "relative_intensity": 0, "raman_active": true, "kinetic_energy": "O 79%"}, {"frequency_cm-1": 318, "symmetry": "B (⊥ b)", "relative_intensity": 21, "raman_active": true, "kinetic_energy": "O 76%, V 20%"}, {"frequency_cm-1": 318, "symmetry": "A (∥ b)", "relative_intensity": 14, "raman_active": true, "kinetic_energy": "O 77%, V 18%"}, {"frequency_cm-1": 319, "symmetry": "B (⊥ b)", "relative_intensity": 1, "raman_active": true, "kinetic_energy": "O 88%"}, {"frequency_cm-1": 347, "symmetry": "A (∥ b)", "relative_intensity": 0, "raman_active": true, "kinetic_energy": "O 64%, V 29%"}, {"frequency_cm-1": 349, "symmetry": "B (⊥ b)", "relative_intensity": 41, "raman_active": true, "kinetic_energy": "O 64%, V 33%"}, {"frequency_cm-1": 370, "symmetry": "B (⊥ b)", "relative_intensity": 29, "raman_active": true, "kinetic_energy": "O 61%, V 38%"}, {"frequency_cm-1": 373, "symmetry": "A (∥ b)", "relative_intensity": 0, "raman_active": true, "kinetic_energy": "O 76%, V 23%"}, {"frequency_cm-1": 389, "symmetry": "B (⊥ b)", "relative_intensity": 5, "raman_active": true, "kinetic_energy": "O 84%"}, {"frequency_cm-1": 396, "symmetry": "A (∥ b)", "relative_intensity": 6, "raman_active": true, "kinetic_energy": "O 76%, V 21%"}, {"frequency_cm-1": 398, "symmetry": "B (⊥ b)", "relative_intensity": 2, "raman_active": true, "kinetic_energy": "O 86%"}, {"frequency_cm-1": 406, "symmetry": "A (∥ b)", "relative_intensity": 0, "raman_active": true, "kinetic_energy": "O 74%, V 23%"}, {"frequency_cm-1": 420, "symmetry": "A (∥ b)", "relative_intensity": 0, "raman_active": true, "kinetic_energy": "O 83%"}, {"frequency_cm-1": 423, "symmetry": "A (∥ b)", "relative_intensity": 10, "raman_active": true, "kinetic_energy": "O 85%"}, {"frequency_cm-1": 432, "symmetry": "B (⊥ b)", "relative_intensity": 15, "raman_active": true, "kinetic_energy": "O 79%"}, {"frequency_cm-1": 472, "symmetry": "B (⊥ b)", "relative_intensity": 14, "raman_active": true, "kinetic_energy": "O 76%, V 17%"}, {"frequency_cm-1": 493, "symmetry": "A (∥ b)", "relative_intensity": 14, "raman_active": true, "kinetic_energy": "O 90%"}, {"frequency_cm-1": 509, "symmetry": "B (⊥ b)", "relative_intensity": 27, "raman_active": true, "kinetic_energy": "O 83%"}, {"frequency_cm-1": 528, "symmetry": "B (⊥ b)", "relative_intensity": 10, "raman_active": true, "kinetic_energy": "O 80%"}, {"frequency_cm-1": 540, "symmetry": "A (∥ b)", "relative_intensity": 0, "raman_active": true, "kinetic_energy": "O 80%"}, {"frequency_cm-1": 560, "symmetry": "B (⊥ b)", "relative_intensity": 53, "raman_active": true, "kinetic_energy": "O 83%"}, {"frequency_cm-1": 564, "symmetry": "B (⊥ b)", "relative_intensity": 35, "raman_active": true, "kinetic_energy": "O 83%"}, {"frequency_cm-1": 565, "symmetry": "A (∥ b)", "relative_intensity": 0, "raman_active": true, "kinetic_energy": "O 77%"}, {"frequency_cm-1": 574, "symmetry": "A (∥ b)", "relative_intensity": 17, "raman_active": true, "kinetic_energy": "O 80%"}, {"frequency_cm-1": 655, "symmetry": "A (∥ b)", "relative_intensity": 9, "raman_active": true, "kinetic_energy": "O 80%, Se 19%", "motion": "stretches Se–O"}, {"frequency_cm-1": 658, "symmetry": "B (⊥ b)", "relative_intensity": 83, "raman_active": true, "kinetic_energy": "O 80%, Se 17%", "motion": "stretches Se–O"}, {"frequency_cm-1": 672, "symmetry": "B (⊥ b)", "relative_intensity": 100, "raman_active": true, "kinetic_energy": "O 81%, Se 17%", "motion": "stretches Se–O"}, {"frequency_cm-1": 675, "symmetry": "A (∥ b)", "relative_intensity": 73, "raman_active": true, "kinetic_energy": "O 84%, Se 16%", "motion": "stretches Se–O"}, {"frequency_cm-1": 702, "symmetry": "A (∥ b)", "relative_intensity": 26, "raman_active": true, "kinetic_energy": "O 84%, Se 15%", "motion": "stretches Se–O"}, {"frequency_cm-1": 733, "symmetry": "B (⊥ b)", "relative_intensity": 43, "raman_active": true, "kinetic_energy": "O 85%", "motion": "stretches Se–O"}, {"frequency_cm-1": 743, "symmetry": "A (∥ b)", "relative_intensity": 3, "raman_active": true, "kinetic_energy": "O 86%", "motion": "stretches Se–O"}, {"frequency_cm-1": 771, "symmetry": "B (⊥ b)", "relative_intensity": 4, "raman_active": true, "kinetic_energy": "O 85%", "motion": "stretches Se–O"}, {"frequency_cm-1": 816, "symmetry": "A (∥ b)", "relative_intensity": 0, "raman_active": true, "kinetic_energy": "O 90%", "motion": "stretches Se–O"}, {"frequency_cm-1": 824, "symmetry": "B (⊥ b)", "relative_intensity": 5, "raman_active": true, "kinetic_energy": "O 91%", "motion": "stretches Se–O"}, {"frequency_cm-1": 824, "symmetry": "A (∥ b)", "relative_intensity": 20, "raman_active": true, "kinetic_energy": "O 90%", "motion": "stretches Se–O"}, {"frequency_cm-1": 830, "symmetry": "B (⊥ b)", "relative_intensity": 12, "raman_active": true, "kinetic_energy": "O 89%", "motion": "stretches Se–O"}, {"frequency_cm-1": 915, "symmetry": "A (∥ b)", "relative_intensity": 41, "raman_active": true, "kinetic_energy": "O 74%, V 25%", "motion": "stretches V–O"}, {"frequency_cm-1": 917, "symmetry": "B (⊥ b)", "relative_intensity": 16, "raman_active": true, "kinetic_energy": "O 74%, V 25%", "motion": "stretches V–O"}, {"frequency_cm-1": 926, "symmetry": "A (∥ b)", "relative_intensity": 10, "raman_active": true, "kinetic_energy": "O 74%, V 25%", "motion": "stretches V–O"}, {"frequency_cm-1": 928, "symmetry": "B (⊥ b)", "relative_intensity": 31, "raman_active": true, "kinetic_energy": "O 74%, V 26%", "motion": "stretches V–O"}, {"frequency_cm-1": 980, "symmetry": "B (⊥ b)", "relative_intensity": 29, "raman_active": true, "kinetic_energy": "O 76%, V 23%", "motion": "stretches V–O"}, {"frequency_cm-1": 982, "symmetry": "A (∥ b)", "relative_intensity": 4, "raman_active": true, "kinetic_energy": "O 76%, V 24%", "motion": "stretches V–O"}, {"frequency_cm-1": 986, "symmetry": "B (⊥ b)", "relative_intensity": 18, "raman_active": true, "kinetic_energy": "O 75%, V 25%", "motion": "stretches V–O"}, {"frequency_cm-1": 987, "symmetry": "A (∥ b)", "relative_intensity": 9, "raman_active": true, "kinetic_energy": "O 76%, V 24%", "motion": "stretches V–O"}]}, "ground_state": {"method": "r²SCAN", "program": "dft", "energy_above_hull_meV_per_atom": 0, "magnetic_order": "none"}, "notes_on_the_results": {"notes": ["The second strongest line, at 658 cm⁻¹, is 83% as strong as the strongest, so a small error could make them change places.", "The Born charges, as means over directions and each element's atoms, are 1.39 for Cs, 3.72 for V, 3.01 for Se and −1.62 for O. A line's dipole needn't follow from the mean Born charges, since their principal values run from 2.57 to 4.92 for V, from 1.16 to 4.25 for Se and from −4.02 to −0.49 for O."]}, "run_times": {"this_property": ["r²SCAN DFPT Γ-point phonons, permittivity and Born charges with their ground state (32 atoms, 3×3×3 k-mesh, further k-points of its own for the field's response): 2.5 min on 16 vCPUs (AMD EPYC)."]}}